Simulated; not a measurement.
{"formula": "InBr", "space_group": "Cmcm", "property": "relaxed structure and ground state", "method": {"name": "vdW-DF-cx", "program": "VASP 6.6.1", "in_general": "The crystal is relaxed with density functional theory in VASP, a plane-wave PAW code, using vdW-DF-cx, a nonlocal van der Waals functional, with spin. DFT starts from a learned potential's guess (PET-MAD or PET-OMat) where that lies near the starting structure, and from the starting structure too where the guess goes far. A few collinear magnetic orders are tried wherever a moment survives, and the relaxation keeps the starting symmetry unless such an order lowers it. All this is at 0 K, for perfectly ordered crystals, without zero-point energy, spin–orbit coupling or a Hubbard U. VASP gives the energies, forces and stresses, and our own optimiser moves the atoms and the cell, with the stress corrected for the finite cutoff."}, "values": {"volume_Å3_per_atom": 30.75, "density_g_per_cm3": 5.26, "formation_energy_eV_per_atom": -0.657, "band_gap_eV": 0.84, "least_direct_gap_eV": 1.09, "magnetic_order": "none"}, "structure": {"cell": {"a": 4.457, "b": 12.129, "c": 4.551}, "sites": [["In", "4c", 0, 0.1035, 0.25], ["Br", "4c", 0, 0.3517, 0.25]], "relaxed_in": "vdW-DF-cx", "starting_structure": "a measured one from the Crystallography Open Database", "before_relaxation": {"space_group": "Cmcm", "cell": {"a": 4.46, "b": 12.39, "c": 4.73}, "sites": [["In", "4c", 0, 0.114, 0.25], ["Br", "4c", 0, 0.34, 0.25]]}}, "measured": ["Measured at an unlisted temperature: a = 4.460 Å, b = 12.390 Å and c = 4.730 Å (Wyckoff, Crystal Structures, volume 1, 1963; COD 9008982). The relaxed volume is 5.9% smaller. In the measured cell, the relaxed fractional coordinates put every atom within 0.15 Å of its measured place."], "notes_on_the_results": {"notes": ["Relaxed InBr: space group Cmcm, 4 atoms in the primitive cell, 30.75 Å³ per atom, 5.26 g/cm³", "Neighbours: In has 5 Br (1 at 3.01 and 4 at 3.23 Å) and 2 In at 3.39 Å [2 more Br at 3.78 Å]. Br has 5 In (1 at 3.01 and 4 at 3.23 Å).", "The strongest bonds, judged by their lengths, began as separate groups or atoms and now form a three-dimensional network. A bond that joins them, In–In, has shortened from 3.68 to 3.39 Å.", "Formation energy: −0.657 eV per atom, from tetragonal In (space group I4/mmm) and solid Br₂ (space group Cmce).", "Magnetism: no moments survive from a start with parallel spins.", "Band gap (vdW-DF-cx): 0.84 eV, indirect, from a point near k = (0.54, 0, 0) to a point near k = (0, 1, 0.33). The least direct gap is 1.09 eV, at a point near k = (0, 0.98, 0.33). Here k is in the reciprocal axes of the conventional cell."]}, "run_times": {"this_calculation": ["VASP, vdW-DF-cx single point (4 atoms, 36 k-points, spin-polarised, light settings): 38 s on 16 vCPUs (AMD EPYC).", "The learned potential PET-OMat, finite-difference Hessian to precondition DFT's relaxation, 2 runs (4 atoms): 7 to 12 s each on 4 vCPUs (Intel Xeon).", "VASP, vdW-DF-cx relaxation, 2 runs (4 atoms): 78 s (36 k-points, 5 steps) and 96 s (200 k-points, 3 steps) on 16 vCPUs (AMD EPYC).", "VASP, vdW-DF-cx single point with band energies (4 atoms, 72 k-points, bands at 167 k-points): 70 s on 16 vCPUs (AMD EPYC).", "Together these used 76 vCPU-minutes."]}}